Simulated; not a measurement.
{"formula": "BaAu2SiS4", "space_group": "I222", "property": "effective masses", "method": {"name": "r²SCAN+rVV10 without spin–orbit coupling or phonons, as the bare bands' conductivity masses, averaged over each edge's carriers at 300 K", "program": "The DFT code and BoltzTraP2 26.3.1", "known_error": "In our tests against HSE06 with spin–orbit coupling, r²SCAN's mean masses were 8% off for the electrons of 12 semiconductors and 13% off for the holes of nine, which were mostly too light."}, "notes": ["A carrier's mass is the harmonic mean over directions.", "The distance to the next band is the least at one k-point, among the states within 0.1 eV of the edge.", "Spin–orbit coupling on its heavy atoms can change the masses markedly.", "Coordinates of k are in the reciprocal axes of the conventional cell.", "The remaining notes are on the crystal's structure and ground state.", "The gap in r²SCAN+rVV10 is typically 20 to 30% too narrow, by our tests."], "values": {"electron_mass_mₑ": 0.34, "electron_masses_by_direction_mₑ": {"along a": 0.27, "along b": 0.38, "along c": 0.41}, "electron_density_of_states_mass_mₑ": 0.34, "effective_density_of_conduction_states_at_300_K_per_cm3": 4.9e+18, "conduction_bottom_at": "Γ", "distance_to_the_next_conduction_band_eV": 1.82, "hole_mass_mₑ": 0.47, "hole_masses_by_direction_mₑ": {"along b": 0.3, "along c": 0.43, "along a": 1.5}, "hole_density_of_states_mass_mₑ": 0.58, "effective_density_of_valence_states_at_300_K_per_cm3": 1.1e+19, "valence_top_at": "zone-boundary point k = (0, 0, 1)", "distance_to_the_next_valence_band_eV": 1.1}, "structure": {"cell": {"a": 6.27, "b": 7.654, "c": 7.998}, "sites": [["Ba", "2a", 0, 0, 0], ["Au", "4j", 0, 0.5, 0.1807], ["Si", "2c", 0, 0, 0.5], ["S", "8k", 0.1894, 0.1667, 0.6567]], "relaxed_in": "r²SCAN+rVV10", "starting_structure": "a calculated one, made by putting other elements into a structure from the Materials Project or the Crystallography Open Database and relaxing it with the learned potential PET-OMat"}, "ground_state": {"method": "r²SCAN+rVV10", "program": "dft", "energy_above_hull_meV_per_atom": 29, "magnetic_order": "none"}, "run_times": {"this_property": ["r²SCAN+rVV10 single point with band energies (8 atoms, 45 k-points, bands at 59 k-points): 17 s on 4 vCPUs (AMD EPYC).", "r²SCAN+rVV10 single point with band energies, 5 runs (8 atoms, 45 k-points): from 11 s (bands at 192 k-points) to 19 s (bands at 320 k-points) on 16 vCPUs (AMD EPYC), summing to 73 s.", "BoltzTraP2, band interpolation and Boltzmann transport (8 atoms, 2 bands, 523 irreducible k-points): 17 s on 4 vCPUs (AMD EPYC).", "Together these used 22 vCPU-minutes."]}}